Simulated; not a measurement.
{"formula": "SbI2F6", "space_group": "P-1", "property": "band gap", "method": {"name": "HSE06, without phonons or spin–orbit coupling, but for the values that name the coupling", "program": "our DFT code", "known_error": ""}, "notes": ["The change that spin–orbit coupling makes to the gap is from HSE06 made self-consistent with it.", "Coordinates of k are in the reciprocal axes of the conventional cell."], "structure": {"cell": {"a": 5.728, "b": 7.855, "c": 8.159, "alpha": 76.94, "beta": 78.95, "gamma": 80.41}, "sites": [["Sb", "2i", 0.0614, 0.2004, 0.1789], ["I", "2i", 0.3829, 0.6115, 0.2683], ["I", "2i", 0.3813, 0.2532, 0.5616], ["F", "2i", 0.0599, 0.6699, 0.0186], ["F", "2i", 0.0798, 0.6223, 0.6945], ["F", "2i", 0.189, 0.0758, 0.3797], ["F", "2i", 0.2168, 0.9129, 0.7455], ["F", "2i", 0.2207, 0.02, 0.0654], ["F", "2i", 0.3384, 0.3192, 0.1162]], "relaxed_in": "r²SCAN+rVV10", "starting_structure": "a calculated one from the Materials Project"}, "values": {"band_gap_eV": 1.17, "gap_type": "indirect", "valence_top_at": "zone-boundary point k = (0.5, 0, 0)", "conduction_bottom_at": "zone-boundary point k = (0.5, 0, 0.5)", "least_direct_gap_eV": 1.22, "least_direct_gap_at": "zone-boundary point k = (0.5, 0, 0.5)", "band_gap_with_spin_orbit_eV": 1.2, "least_direct_gap_with_spin_orbit_eV": 1.24}, "ground_state": {"method": "r²SCAN+rVV10", "program": "our DFT code", "energy_above_hull_meV_per_atom": 0, "band_gap_eV": 0.58, "band_gap_with_spin_orbit_eV": 0.64, "magnetic_order": "none"}, "notes_on_the_results": {"notes": ["The remaining notes are on the crystal's structure and ground state.", "An estimate puts this formula's other structure higher. It rests on a stored DFT result in VASP's r²SCAN+rVV10, shifted by a fit to the scale of our DFT code's r²SCAN+rVV10. Only the shift depends on a structure that a learned potential relaxed."]}, "run_times": {"this_property": ["Our DFT code, HSE06 single point with band energies (18 atoms, 45 k-points, bands at 7 k-points): 63 s on 32 vCPUs (Intel Xeon).", "Our DFT code, HSE06 single point with band energies (18 atoms, 12 k-points, bands at 3 k-points): 16 s on 16 vCPUs (AMD EPYC).", "Our DFT code, HSE06+SOC single point with band energies (18 atoms, 12 k-points, bands at 3 k-points): 70 s on 32 vCPUs (AMD EPYC).", "Together these used 75 vCPU-minutes."]}}